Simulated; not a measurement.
{"formula": "Bi2O2Se", "space_group": "I4/mmm", "property": "the electronic and static permittivities, Born charges and optical vibrations at Γ", "method": {"name": "the dielectric response, starting from the crystal as relaxed in PBE", "program": "our DFT code", "run_in": "PBE", "as_run": ["Our DFT code calculated the response to a field and the vibrations at Γ by perturbation theory in PBE, for the relaxed crystal."], "by_quantity": ["birefringence: PBE, of the electrons alone, at long wavelengths; in size", "refractive index: PBE, of the electrons alone, at long wavelengths"], "in_general": "Perturbation theory gives the electronic permittivity and, except in most magnets, the Born charges. Where it can't take the ground state's functional, another stands in. Harmonic vibrations give the ions' part. Against measurements, r²SCAN's electronic permittivity was typically 5% off (HSE06's 2%), at worst 31% high or 66% low, and the top frequency 3%. Across 120 crystals, r²SCAN's static permittivity was typically 4% off below 20, and 21% above. Our DFT code gives the electrons' response and force constants. A repeat uses VASP. Our own scripts take slopes where runs give only forces or Berry phases, impose symmetry and sum rules, find the modes, and apply Gonze and Lee's formulas."}, "notes": ["Our DFT code calculated the response to a field and the vibrations at Γ by perturbation theory in PBE, for the relaxed crystal."], "caution": "Some of these results are doubtful; see the notes after them.", "values": {"electronic_permittivity": 12.68, "static_permittivity": null, "refractive_index": 3.56, "birefringence": 0.502, "lowest_optical_vibration_at_Γ_in_cm⁻¹": 22, "highest_vibration_at_Γ_without_the_longitudinal_shift_in_cm⁻¹": 414, "highest_vibration_at_Γ_with_the_longitudinal_shift_in_cm⁻¹": 479}, "structure": {"cell": {"a": 3.926, "c": 12.408}, "sites": [["Bi", "4e", 0, 0, 0.3527], ["O", "4d", 0, 0.5, 0.25], ["Se", "2a", 0, 0, 0]], "relaxed_in": "PBE", "starting_structure": "a calculated one from the Materials Project"}, "notes_on_the_results": {"notes": ["Electronic permittivity ε∞, with the ions held: 13.84 in the plane of a and b and 10.36 along c, with a mean of 12.68. Well below the gap and above the vibrations, the mean gives a refractive index of 3.560, and the birefringence is 0.502, with the lower index for a field along c. In PBE, whose gaps are usually too narrow, the least direct gap is only 1.32 eV, and spin–orbit coupling is left out, so the index and the figures that follow from it may be far off.", "Born charges in e, as means over directions: Bi +5.89, O −3.93, Se −3.92 (principal values −4.32, −4.32 and −3.14).", "The static permittivity is too unsure to count as a result. It rests on a polar vibration so soft, at 22 cm⁻¹, that a small error in the forces would change it by more than a fifth. As calculated, the static permittivity would be 860 in the plane of a and b and 152 along c, with a mean of 624. The polar vibrations' mean frequency, weighted by what each adds and taken over inverse squares, is only roughly 23 cm⁻¹.", "Optical vibrations at Γ, without the longitudinal shift, in cm⁻¹: 22* (×2), 46*, 62 (×2), 156, 249* (×2), 340, 366*, 414 (×2). Those marked * are infrared-active. The lowest one's kinetic energy is 80% Se and 18% Bi, and the highest one's 100% O. With the field that a long polar wave brings, the highest frequency in any direction is 479 cm⁻¹, and that vibration's kinetic energy is 93% O."], "on_the_method": {"caveats": ["In PBE, whose gaps are usually too narrow, the least direct gap is only 1.32 eV, and spin–orbit coupling is left out, so the index and the figures that follow from it may be far off.", "The static permittivity is too unsure to count as a result. It rests on a polar vibration so soft, at 22 cm⁻¹, that a small error in the forces would change it by more than a fifth."]}}, "run_times": {"this_calculation": ["Our DFT code, PBE DFPT Γ-point phonons, permittivity and Born charges with their ground state (5 atoms, 243 k-points, 864-point k-mesh for the field's response in a reduced basis, 2,048-point k-mesh for the sum of the electric susceptibility): 73 s on 4 vCPUs (AMD EPYC).", "Our DFT code, PBE DFPT Γ-point phonons with their ground state (5 atoms, 972 k-points): 66 s on 16 vCPUs (Intel Xeon).", "Together these used 22 vCPU-minutes."]}}